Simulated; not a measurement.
{"formula": "Eu2VSbO7", "space_group": "Ima2", "property": "magnetic ground state among collinear orders", "method": {"name": "r²SCAN", "program": "dft", "known_error": "On oxides and halides that come out as metals without a U in our tests, it told rightly whether a magnet has a net moment or is an antiferromagnet in 25 of 44, and gave moments to 32 of 38 that have no magnetic order. Its competing phases and elements may have used any of our builds. Put on one zero, their energies agreed within 0.13 meV per atom in nine of ten, but about one magnetic run in fifty ended in another state."}, "notes": ["The moments are spins alone, and a site's is that within a sphere whose radius is about 0.4 of its atom's shortest bond.", "A label such as Eu1 counts that element's sites, in the structure's order.", "The values with spin–orbit coupling rest on a further run, with no atom moved and the spins started along c. All the others leave it out.", "The polarisation is averaged over about 0.1 eV.", "r²SCAN can make the volume of a compound of divalent Eu 5% too small. It also binds trivalent Eu too weakly, by about 0.6 eV for each Eu atom beyond its usual error, in our test against measurement.", "r²SCAN can give a metal moments that are too large, or that the real one lacks, and can choose the wrong order."], "caution": "Some of these results are doubtful; see the notes after them.", "structure": {"cell": {"a": 7.391, "b": 10.363, "c": 7.266}, "sites": [["Eu", "4a", 0, 0, 0], ["Eu", "4b", 0.25, 0.2496, 0.2504], ["V", "4b", 0.25, 0.7463, 0.7333], ["Sb", "4a", 0, 0, 0.5], ["O", "4b", 0.25, 0.0767, 0.5007], ["O", "4b", 0.25, 0.1231, -0.0002], ["O", "4b", 0.25, 0.6844, 0.5043], ["O", "8c", 0.0474, 0.6258, 0.8004], ["O", "8c", 0.0514, 0.625, 0.2]], "relaxed_in": "r²SCAN", "starting_structure": "a guess, made by putting other elements into another crystal's structure, and relaxing or resizing it with learned potentials"}, "values": {"magnetic_order": "ferromagnetic", "kind_of_order_is_decided_in_this_method": true, "net_moment_μB_per_formula_unit": 14.0, "magnetisation_T": 1.17, "site_moments_μB": {"Eu1": 6.2, "Eu2": 6.19, "V": 0.95, "O2": -0.09, "O3": -0.09}, "spin_polarisation_at_fermi_level_percent": 100, "whole_band_gap_of_the_insulating_spin_eV": 3.85, "with_spin_orbit": {"sizes_of_spin_moments_μB": {"Eu": 6.16, "V": 0.95}, "net_spin_moment_μB_per_formula_unit": 13.95}, "without_it_on_the_same_k_points": {"sizes_of_spin_moments_μB": {"Eu": 6.19, "V": 0.95}, "net_spin_moment_μB_per_formula_unit": 14.0}, "list_of_orders": [{"order": "parallel spins", "energy_meV_per_magnetic_atom": 0}, {"order": "Eu opposed to V (spins opposed in none of the V–V pairs at 3.63 Å, none at 6.30 Å, none of the Eu1–Eu2 pairs at 3.66 Å, all of the Eu1–V pairs at 3.58 Å and all of the Eu2–V pairs at 3.70 Å)", "energy_meV_per_magnetic_atom": 5.9}, {"order": "spins opposed in none of the V–V pairs at 3.63 Å, none at 6.30 Å, all of the Eu1–Eu2 pairs at 3.66 Å, none of the Eu1–V pairs at 3.58 Å and all of the Eu2–V pairs at 3.70 Å", "energy_meV_per_magnetic_atom": 11.4}, {"order": "spins opposed in all of the V–V pairs at 3.63 Å, none at 6.30 Å, half of the Eu1–Eu2 pairs at 3.66 Å, none of the Eu1–V pairs at 3.58 Å and none of the Eu2–V pairs at 3.70 Å", "energy_meV_per_magnetic_atom": 22}]}, "ground_state": {"method": "r²SCAN", "program": "dft", "energy_above_hull_meV_per_atom": 13}, "notes_on_the_results": {"notes": ["By their coarse meshes of k-points, the list's energies can be several meV off.", "Its Eu has a moment of about 6 μB, which marks it as trivalent, or nearly so. The real trivalent ion has no moment in its ground state, since its orbital moment, which is left out here, cancels its spin. r²SCAN also puts its one empty majority-spin 4f level at or just above the Fermi level, which closes any real gap or makes it far too narrow.", "This is the lowest state found from 13 collinear starts. The list's distances and energies, per Eu or V atom, are from rougher runs with fewer k-points, on the structure relaxed from parallel spins. With the two compared states relaxed and with the full k-points, the best other state lies 5.0 meV per Eu or V atom higher. The list leaves out further states, from +12.8 up.", "The ground state's Fermi level lies about 0.1 eV above a gap of about 0.4 eV, with 2 electrons between them for every 22 atoms. It is a half-metal, with its gap in the minority spin. r²SCAN puts europium's filled 4f states too high, which often closes a gap, and then makes its magnetic order and spin polarisation unreliable. In that functional the crystal's electrons nearly fill whole bands, so the real one may well be a semiconductor."]}}